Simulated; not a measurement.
{"formula": "NaTlCd2O4", "space_group": "I4/mmm", "property": "effective masses", "method": {"name": "r²SCAN without spin–orbit coupling or phonons, as the bare bands' conductivity masses, averaged over each edge's carriers at 300 K", "program": "The DFT code and BoltzTraP2 26.3.1"}, "notes": ["A carrier's mass is the harmonic mean over directions.", "The distance to the next band is the least at one k-point, among the states within 0.1 eV of the edge.", "Coordinates of k are in the reciprocal axes of the conventional cell.", "The remaining notes are on the crystal's structure and ground state.", "The gap of an oxide of Zn, Cd, In or tetravalent Sn in r²SCAN is often half the real one."], "caution": "Some of these results are doubtful; see the notes after them.", "values": {"electron_mass_mₑ": 0.2, "electron_masses_by_direction_mₑ": {"in the ab plane": 0.22, "along c": 0.17}, "electron_density_of_states_mass_mₑ": 0.2, "effective_density_of_conduction_states_at_300_K_per_cm3": 2.2e+18, "conduction_bottom_at": "Γ", "distance_to_the_next_conduction_band_eV": 3.15, "hole_mass_mₑ": 0.9, "hole_masses_by_direction_mₑ": {"in the ab plane": 1.6, "along c": 0.48}, "hole_density_of_states_mass_mₑ": 1.6, "effective_density_of_valence_states_at_300_K_per_cm3": 5.3e+19, "valence_top_at": "zone-boundary point k = (0.5, 0.5, 0)", "distance_to_the_next_valence_band_eV": 0.12}, "structure": {"cell": {"a": 4.733, "c": 9.324}, "sites": [["Na", "2a", 0, 0, 0], ["Tl", "2b", 0, 0, 0.5], ["Cd", "4d", 0, 0.5, 0.25], ["O", "4c", 0, 0.5, 0], ["O", "4e", 0, 0, 0.2635]], "relaxed_in": "r²SCAN", "starting_structure": "a calculated one from the Alexandria database"}, "ground_state": {"method": "r²SCAN", "program": "dft", "energy_above_hull_meV_per_atom": 17, "magnetic_order": "none"}, "notes_on_the_results": {"notes": ["The gap of these bands, 0.14 eV, is well under HSE06's with spin–orbit coupling, 0.90, so a light band's mass is probably too light."], "on_the_method": {"known_error": "These bands' gap is far from HSE06's, which our tests don't cover, and a light band's mass can then be off by a factor of two or more."}}, "run_times": {"this_property": ["r²SCAN single point with band energies, 4 runs (8 atoms, 200 k-points): from 8 s (bands at 49 k-points) to 24 s (bands at 233 k-points) on 4 vCPUs (Intel Xeon), summing to 75 s.", "r²SCAN single point with band energies, 2 runs (8 atoms, 200 k-points, bands at 320 k-points): 4 to 10 s each on 16 vCPUs.", "BoltzTraP2, band interpolation and Boltzmann transport (8 atoms, 4 bands, 561 irreducible k-points): 33 s on 4 vCPUs (AMD EPYC).", "Together these used 11 vCPU-minutes."]}}